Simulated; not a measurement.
{"title": "Later ligand exchange, on hydroxylated monoclinic HfO₂(001), with 7.6 bridging OH per nm²: first GaMe₃ binds at O–H and loses Me as CH₄; then the grafted group loses Me as CH₄ to another O–H; and in this step the grafted group loses Me as CH₄ to another O–H", "sort": "later ligand exchange", "process": "Steps of this sort occur in a precursor's half-cycle of atomic layer deposition. These molecules and this surface are one of many combinations that were calculated for comparison, and need not be a working process.", "equation": "O–H* + (O)₂GaMe* → (O)₃Ga* + CH₄", "notation": "A star marks what is bound to the surface. The atoms before a grafted atom count the surface's hydrogens that its ligands have taken, and it may be bonded to more. Me is methyl.", "surface": "hydroxylated monoclinic HfO₂(001), with 7.6 bridging OH per nm², carrying the product of O–H* + GaMe₃ → O–GaMe₂* + CH₄, and then of O–H* + O–GaMe₂* → (O)₂GaMe* + CH₄. Its Ga atom is bonded to three O of the face's own", "molecules": ["GaMe₃, trimethylgallium (TMGa)", "CH₄, methane"], "series": [{"series": "on several surfaces: first GaMe₃ binds at X–H and loses Me as CH₄; then the grafted group loses Me as CH₄ to another X–H; and in this step the grafted group loses Me as CH₄ to another X–H", "what_changes": "the surface", "here": "hydroxylated monoclinic HfO₂(001), with 7.6 bridging OH per nm²"}, {"series": "on hydroxylated monoclinic HfO₂(001), with 7.6 bridging OH per nm²: first MMe₃ binds at O–H and loses Me as CH₄; then the grafted group loses Me as CH₄ to another O–H; and in this step the grafted group loses Me as CH₄ to another O–H", "what_changes": "the central atom M", "here": "Ga"}, {"series": "on hydroxylated monoclinic HfO₂(001), with 7.6 bridging OH per nm²: GaMe₃ loses one Me after another, the first as it arrives from the gas", "what_changes": "the number of ligands already lost", "here": 2}], "method": {"slab": "The slab was cut from the bulk crystal, with 4 trilayers, of which the lowest is held. Water was split on it, at places that were sought with the learned potential PET-MAD and ranked in r²SCAN+rVV10. Its back has the same ending, which is held too. The cell has r²SCAN+rVV10's own lattice constants. For this record DFT relaxed all but the 36 held atoms of the slab's 123 (GaHf₃₂CH₁₇O₇₂), in a periodic cell of 10.18 by 10.37 Å at 90° (1.06 nm²) that is 27.5 Å high. Any DFT that went into making the slab beforehand, as for its lattice constants, was done in our DFT code, another plane-wave PAW code.", "dft": "Plane-wave PAW DFT in VASP 6.6.1, with a cutoff of 500 eV, the Γ point alone, Gaussian smearing of 0.01 eV and a dipole correction. Each gas is one molecule in a box, at the same cutoff. The PAW datasets are VASP's C_GW_new, Ga_d, H_GW, Hf_sv_GW and O_GW_new, whose projectors are applied in real space on slabs. Structures were converged on r²SCAN+rVV10's own forces, to 0.03 eV/Å unless a doubt says otherwise, by our optimiser, in which a learned potential only chooses the next point. Each energy is then a single point from a fresh start, with its total moment held at a whole number. Where a closed shell on a slab had orbitals that polarise easily, or a narrow gap, a start with opposed moments was tried too, and a triplet if that won, if the gap was narrow or, in r²SCAN+rVV10, if one atom had filled and empty levels close together. A molecule with a small gap was tried at other total moments. Other methods began from r²SCAN+rVV10's moments, and on a slab kept an open shell's total. The lowest state is given, and that search can miss a lower one. The values in HSE06-D3(BJ), rev-vdW-DF2 and RPBE are such single points on r²SCAN+rVV10's structures, and not those methods' own minima or saddles. RPBE has no dispersion term, so can put a state that dispersion binds, as it does a large adsorbed molecule, far too high. Short launches in RPBE start each run, seed its spins, and print the charges of r²SCAN+rVV10's orbitals, which they then hold still. Their energies and forces, of which VASP can warn, aren't used.", "search": "Paths were searched with the potential PET-MAD (PET-MAD-S 1.6, learned from r²SCAN without spin), with D3(BJ) added. From 13 choices of reacting atoms it relaxed 214 poses with the bonds half made, tried to climb from 32 of them to saddles, and drove the bonds from 20 other starts, and found 46 paths, repeats included. The choices were of these sorts: at an OH bonded to two Hf, with that group's own hydrogen; at an OH bonded to two Hf, with the proton of a neighbour, an OH bonded to two Hf; at an O atom bonded to three Hf, with the proton of a neighbour, an OH bonded to two Hf; at an O atom bonded to two Hf, with the proton of a neighbour, an OH bonded to two Hf; with the proton of an OH bonded to two Hf, the Ga keeping the bonds that it has. A second learned potential made 154 further searches for saddles. The path that is given began as the second potential's proposal. 5 of the lowest paths were then tried in DFT. The record gives one that runs downhill from the gas if there is one, and otherwise the lowest, preferring those without side reactions. Each saddle has a negative curvature in DFT, and was followed down on both sides. A lower path, or another reaction altogether, may exist.", "zero_point_terms": "They are harmonic, from the vibrations of 12 atoms at and around the reacting bonds, with all the others held. Each is for r²SCAN+rVV10's own states, and needn't suit a method whose value is between others. DFT's are from central differences of 0.03 Å, which soften the turning of an X–H, so that a free H₂'s or HF's reads up to about 200i cm⁻¹. "}, "known_errors": ["This sort of step missed our check against measurements. Against 4 measured apparent activation energies, of silanes with silica's OH and of water with Al–CH₃, with zero-point terms added, r²SCAN+rVV10 was off by 0.27 eV on average (31% of their mean size), and too low in 2. On the same structures the error was 0.26 eV (30%) in HSE06-D3(BJ), 0.28 eV (33%) in rev-vdW-DF2, 0.48 eV (56%) in RPBE. Of 5 differences over 0.3 eV between those cases, r²SCAN+rVV10 had the right sign in 3, and was off by 0.45 eV (55%) on average. One reference was measured in supercritical CO₂, and one is our slope through two measured rates. No barrier of a metal precursor, or on a nitride, was checked. As a rough test of energies, one molecule's ligand exchanges in r²SCAN+rVV10 released this share of a whole cycle's measured heat, which includes the film's condensation: 72% for Al₂O₃. These checks, and any counts of repeated searches, are from calculations in our DFT code, another code. On our DFT code's structures for 81 cases, VASP's barriers and energies differed from that code's by a mean 0.016 eV in r²SCAN+rVV10 (1.4% of their mean size), by 0.009 eV or less in HSE06-D3(BJ) and RPBE (under 1%), and by 0.031 eV in rev-vdW-DF2 (3%). In the 38 quickest of 64 cases that were repeated whole, r²SCAN+rVV10's values differed by a median 0.013 eV (1%). But three of those searches ended with another path or site, and had values up to fourfold, or 1.5 eV, apart.", "In 97 random steps of this kind, searched with one potential, a second search with twice the tries found a path more than 0.1 eV lower, or one with no barrier, in 16, where barriers averaged 0.9 eV. Three slower ones hadn't ended, and neither search can find a mechanism that wasn't among its routes.", "In our DFT code, a finer k-mesh moved barriers and reaction energies by under 0.01 eV on average (under 1%), and by 0.17 eV at most.", "Energies are electronic ones, extrapolated to no smearing, with no zero-point, thermal or entropy terms and no spin–orbit coupling. They hold for this slab and coverage, and the slab's size wasn't varied for this case."], "doubts": ["Some of these results are doubtful; see the notes after them."], "reacting_bonds": {"site_and_mechanism": "at an OH bonded to two Hf, with that group's own hydrogen", "bonds_to_form": ["H116–C120", "Ga119–O113"], "bonds_to_break": ["O113–H116", "Ga119–C120"]}, "outcome": "One saddle was found on the path.", "values": [{"quantity": "barrier", "definition": "The energy of the saddle less that of the surface before the step. The path itself starts 0.44 eV above the latter, and no barrier between those two was calculated.", "eV": {"r²SCAN+rVV10": 2.38, "HSE06-D3(BJ)": 2.45, "rev-vdW-DF2": 2.29, "RPBE": 2.17}, "agreement": "The slab's 3 methods with dispersion span 0.16 eV, or 7% of r²SCAN+rVV10's value.", "zero_point_term_to_add_eV": {"r²SCAN+rVV10": -0.14}}, {"quantity": "reverse barrier", "definition": "The energy of the saddle less that of the path's end.", "eV": {"r²SCAN+rVV10": 0.86, "HSE06-D3(BJ)": 0.89, "rev-vdW-DF2": 0.88, "RPBE": 1.0}, "agreement": "The slab's 3 methods with dispersion span 0.03 eV, or 3% of r²SCAN+rVV10's value.", "zero_point_term_to_add_eV": {"r²SCAN+rVV10": -0.1}}, {"quantity": "reaction energy", "definition": "The energy of the products apart less that of the surface before the step. It's negative where the step releases energy. The surface after was relaxed from this path's end, and may not be in its lowest form.", "eV": {"r²SCAN+rVV10": 1.75, "HSE06-D3(BJ)": 1.77, "rev-vdW-DF2": 1.56, "RPBE": 1.08}, "agreement": "The slab's 3 methods with dispersion agree on the sign, and span 0.21 eV, or 12% of r²SCAN+rVV10's value. RPBE, without dispersion, has the same sign as r²SCAN+rVV10.", "zero_point_term_to_add_eV": {"r²SCAN+rVV10": -0.05}}, {"quantity": "reaction energy to the lowest product found", "definition": "The same equation's energy, to the lowest product of a separate search over sites and conformers, which a learned potential proposed and DFT relaxed. No path to that product was calculated. This case's series take this value. Its route or site, before it relaxed: at an OH bonded to two Hf, with the proton of a neighbour, an OH bonded to two Hf. In it O102 is bonded to Hf94 and Hf97; O113 is bonded to H116 and Ga119; Ga119 is bonded to O113, O112, O108 and O103.", "eV": {"r²SCAN+rVV10": 1.37, "HSE06-D3(BJ)": 1.29, "rev-vdW-DF2": 1.13, "RPBE": 0.23}, "agreement": "The slab's 3 methods with dispersion agree on the sign, and span 0.24 eV, or 18% of r²SCAN+rVV10's value. RPBE, without dispersion, has the same sign as r²SCAN+rVV10."}, {"quantity": "reaction energy before anything leaves", "definition": "The energy of the path's end less that of the surface before the step.", "eV": {"r²SCAN+rVV10": 1.53, "HSE06-D3(BJ)": 1.55, "rev-vdW-DF2": 1.41, "RPBE": 1.17}, "agreement": "The slab's 3 methods with dispersion agree on the sign, and span 0.14 eV, or 9% of r²SCAN+rVV10's value. RPBE, without dispersion, has the same sign as r²SCAN+rVV10.", "zero_point_term_to_add_eV": {"r²SCAN+rVV10": -0.03}}, {"quantity": "desorption energy of what leaves", "definition": "The energy of the products apart less that of the path's end. It includes the surface's relaxation afterwards, and no barrier to it was searched for.", "eV": {"r²SCAN+rVV10": 0.23, "HSE06-D3(BJ)": 0.21, "rev-vdW-DF2": 0.14, "RPBE": -0.08}, "agreement": "The slab's 3 methods with dispersion agree on the sign, and span 0.09 eV, or 39% of r²SCAN+rVV10's value. RPBE, without dispersion, has the opposite sign to r²SCAN+rVV10.", "zero_point_term_to_add_eV": {"r²SCAN+rVV10": -0.02}}], "rate_constants": {"about": "log₁₀ of rates in s⁻¹ over one saddle at one site, by harmonic transition-state theory. Each takes its method's energies, and r²SCAN+rVV10's quantum vibrations of the atoms that the zero-point terms cover, with those under 50 cm⁻¹ raised to that. The spread is that of the methods with dispersion. It isn't the whole error, since tunnelling, other paths, anharmonic motion and the other atoms' entropy are left out. None is given where a barrier is too low for the theory, or from a molecule that the method binds by under 3kT. They haven't been checked against measurements, and aren't rates of growth or etching.", "tables": [{"of": "From the surface before the step over the saddle.", "rates": [{"celsius": 100, "log10_per_second": {"r²SCAN+rVV10": -17.6, "HSE06-D3(BJ)": -18.5, "rev-vdW-DF2": -16.4, "RPBE": -14.8}, "spread_in_decades": 2.1}, {"celsius": 200, "log10_per_second": {"r²SCAN+rVV10": -11.2, "HSE06-D3(BJ)": -11.9, "rev-vdW-DF2": -10.2, "RPBE": -8.9}, "spread_in_decades": 1.7}, {"celsius": 300, "log10_per_second": {"r²SCAN+rVV10": -7.0, "HSE06-D3(BJ)": -7.6, "rev-vdW-DF2": -6.2, "RPBE": -5.1}, "spread_in_decades": 1.4}, {"celsius": 400, "log10_per_second": {"r²SCAN+rVV10": -4.0, "HSE06-D3(BJ)": -4.5, "rev-vdW-DF2": -3.4, "RPBE": -2.5}, "spread_in_decades": 1.1}]}, {"of": "Backwards from the path's end over the saddle. The molecule can desorb instead, so this doesn't rank gases by how readily they react.", "rates": [{"celsius": 100, "log10_per_second": {"r²SCAN+rVV10": 1.3, "HSE06-D3(BJ)": 0.7, "rev-vdW-DF2": 0.9, "RPBE": null}, "spread_in_decades": 0.6}, {"celsius": 200, "log10_per_second": {"r²SCAN+rVV10": 3.3, "HSE06-D3(BJ)": 2.9, "rev-vdW-DF2": 3.1, "RPBE": null}, "spread_in_decades": 0.4}, {"celsius": 300, "log10_per_second": {"r²SCAN+rVV10": 4.7, "HSE06-D3(BJ)": 4.4, "rev-vdW-DF2": null, "RPBE": null}}, {"celsius": 400, "log10_per_second": {"r²SCAN+rVV10": 5.7, "HSE06-D3(BJ)": 5.4, "rev-vdW-DF2": null, "RPBE": null}}]}]}, "notes": ["HSE06-D3(BJ)'s exact exchange is on VASP's coarser grid (PRECFOCK = Fast). "], "states": {"about": "All of these are r²SCAN+rVV10's, unless a key names another method. An atom's number is its place in the cell, and a bonded neighbour is any atom within about 1.3 times the sum of the covalent radii, which at a saddle can be a mere contact. Energies count from the surface before the step, with any arriving gas far away. An imaginary wavenumber is from DFT's curvature along a direction that the optimiser's model gave, so its size is roughly a lower limit. Stiff vibrations are the harmonic ones above 1300 cm⁻¹, of the atoms around the reacting bonds alone. A slab's gap and edges are those of the whole thin slab at its k-points, surface states and underside included, so they aren't the material's own. Where a molecule has no bound empty level, its LUMO is a state of its box. The dipole is the whole cell's, and is positive where its positive end is on top. Bader's charges are from VASP's smooth valence density, in basins that critic2 found, and in tests lay up to 0.23 e from those of our DFT code (about 6% of Si's, and 10% of H's). ", "in_order": [{"state": "the surface before the step", "is": "a minimum", "energy_eV": 0.0, "lengths_Å": {"H116–C120": 3.98, "Ga119–O113": 4.03, "O113–H116": 0.96, "Ga119–C120": 1.93}, "stiff_vibrations_per_cm": [1443, 1446, 3034, 3120, 3134, 3808], "bonded_neighbours_Å": {"O113": "H116 0.96, Hf98 2.14, Hf94 2.18", "H116": "O113 0.96", "Ga119": "O112 1.87, O103 1.89, O108 1.91, C120 1.93", "C120": "H123 1.09, H121 1.09, H122 1.09, Ga119 1.93"}, "bader_charges_e": {"O113": -1.31, "H116": 0.65, "Ga119": 1.64, "C120": -0.37}, "gap_eV": {"r²SCAN+rVV10": 4.71, "HSE06-D3(BJ)": 5.86}, "band_edges_from_the_vacuum_eV": {"r²SCAN+rVV10": {"highest_filled": -6.87, "lowest_empty": -2.16}, "HSE06-D3(BJ)": {"highest_filled": -7.63, "lowest_empty": -1.77}}, "dipole_e_Å": 0.08}, {"state": "the path's start", "is": "a minimum", "energy_eV": 0.44, "lengths_Å": {"H116–C120": 3.08, "Ga119–O113": 2.06, "O113–H116": 0.96, "Ga119–C120": 1.94}, "other_bonds_since_the_reactants": "Hf94–O113 parted"}, {"state": "the saddle", "is": "a saddle", "energy_eV": 2.38, "lengths_Å": {"H116–C120": 1.34, "Ga119–O113": 1.96, "O113–H116": 1.37, "Ga119–C120": 2.17}, "angles_deg": {"O113–H116–C120": 161, "Ga119–C120–H116": 56, "H116–O113–Ga119": 63, "C120–Ga119–O113": 80}, "imaginary_wavenumber_per_cm": 1354, "stiff_vibrations_per_cm": [1433, 1436, 1704, 3015, 3080, 3140], "bonded_neighbours_Å": {"O113": "Ga119 1.96, Hf98 2.02", "H116": "C120 1.34, Ga119 1.80", "Ga119": "H116 1.80, O108 1.90, O112 1.91, O103 1.91, O113 1.96, C120 2.17", "C120": "H122 1.09, H123 1.10, H121 1.10, H116 1.34, Ga119 2.17"}, "bader_charges_e": {"O113": -1.26, "H116": 0.39, "Ga119": 1.86, "C120": -0.41}, "gap_eV": {"r²SCAN+rVV10": 4.17, "HSE06-D3(BJ)": 5.24}, "dipole_e_Å": 0.12, "other_bonds_since_the_reactants": "Hf94–O113 parted"}, {"state": "the path's end", "is": "a minimum", "energy_eV": 1.53, "lengths_Å": {"H116–C120": 1.09, "Ga119–O113": 1.8, "O113–H116": 2.61, "Ga119–C120": 2.84}, "bonded_neighbours_Å": {"O113": "Ga119 1.80, Hf98 2.03", "H116": "C120 1.09", "Ga119": "O113 1.80, O112 1.88, O108 1.91, O103 1.92", "C120": "H122 1.09, H123 1.09, H121 1.09, H116 1.09"}, "bader_charges_e": {"O113": -1.22, "H116": 0.05, "Ga119": 1.84, "C120": -0.04}, "gap_eV": {"r²SCAN+rVV10": 4.21, "HSE06-D3(BJ)": 5.36}, "dipole_e_Å": 0.02, "other_bonds_since_the_reactants": "Hf94–O113 parted"}, {"state": "the surface after the step", "is": "a minimum", "lengths_Å": {"Ga119–O113": 1.8}, "bonded_neighbours_Å": {"O113": "Ga119 1.80, Hf98 2.04", "Ga119": "O113 1.80, O112 1.87, O108 1.91, O103 1.92"}, "bader_charges_e": {"O113": -1.21, "Ga119": 1.82}, "gap_eV": {"r²SCAN+rVV10": 4.2, "HSE06-D3(BJ)": 5.33}, "band_edges_from_the_vacuum_eV": {"r²SCAN+rVV10": {"highest_filled": -6.8, "lowest_empty": -2.6}, "HSE06-D3(BJ)": {"highest_filled": -7.55, "lowest_empty": -2.22}}, "dipole_e_Å": -0.15, "other_bonds_since_the_reactants": "Hf94–O113 parted"}, {"state": "the leaving gas", "is": "a molecule of CH₄", "lengths_Å": {"H116–C120": 1.09}, "bonded_neighbours_Å": {"H116": "C120 1.09", "C120": "H123 1.09, H121 1.09, H116 1.09, H122 1.09"}, "bader_charges_e": {"H116": 0.01, "C120": 0.01}, "homo_lumo_gap_eV": {"r²SCAN+rVV10": 9.67, "HSE06-D3(BJ)": 10.15}}]}, "structures": {"about": "Positions in Å of the reacting groups and the atoms that hold them, with the vacuum along +z. The slab is periodic in its plane, so two bonded atoms may be printed a cell apart. The minima and saddles are r²SCAN+rVV10's.", "the path's start": "Hf98 3.92 10.70 15.89; O103 5.38 9.34 16.44; O108 7.45 11.65 16.76; O112 7.88 9.14 16.90; O113 4.76 11.49 17.70; H116 4.25 11.46 18.51; Ga119 6.45 10.30 17.76; C120 6.68 9.96 19.66; H121 7.72 10.12 19.93; H122 6.44 8.91 19.86; H123 6.04 10.59 20.28", "the saddle": "Hf98 3.91 10.74 15.99; O103 5.36 9.25 16.33; O108 7.51 11.69 16.76; O112 7.84 9.19 16.95; O113 4.73 11.31 17.75; H116 5.28 10.73 18.85; Ga119 6.41 10.33 17.51; C120 6.14 10.06 19.64; H121 7.23 10.18 19.74; H122 5.88 9.01 19.77; H123 5.73 10.64 20.48", "the path's end": "Hf98 3.90 10.73 16.00; O103 5.37 9.25 16.19; O108 7.51 11.71 16.75; O112 7.80 9.22 16.99; O113 4.78 11.14 17.78; H116 5.62 9.57 19.69; Ga119 6.36 10.34 17.43; C120 6.59 9.17 20.00; H121 7.36 9.95 19.94; H122 6.88 8.31 19.40; H123 6.49 8.88 21.05"}, "notes_on_the_results": {"doubts": ["The path's start lies 0.44 eV above the surface before the step. No path up to it was converged, so a higher saddle may lie there.", "The step draws O108 and O113, which are to hold Ga119, from 5.4 to 3.0 Å apart. Its energies include any strain of that, and may be far lower at a closer pair."]}, "run_times": ["search for the lowest product with the learned potential PET-MAD and D3(BJ), 3 runs (123 to 133 atoms): 457 to 595 s each on 16 vCPUs (AMD EPYC, Intel Xeon).", "first guesses at the step's saddles with the learned potential PET-MAD and D3(BJ), 3 runs (123 to 133 atoms): 314 to 1,051 s each on 16 vCPUs (AMD EPYC, Intel Xeon).", "relaxations with a learned potential, and not DFT, 3 runs (118 to 128 atoms): 11 to 38 s each on one shared H100.", "checks of the proposed structures with the learned potential PET-MAD and D3(BJ), 4 runs (123 to 133 atoms): 39 to 207 s each on 8 vCPUs (AMD EPYC, Intel Xeon).", "r²SCAN+rVV10 relaxation in VASP, with the learned potential PET-MAD choosing the steps, 13 runs (118 to 128 atoms): 405 to 2,105 s each on 32 vCPUs (AMD EPYC, Intel Xeon).", "r²SCAN+rVV10 single point in VASP, after a rough start in RPBE, 16 runs (118 to 128 atoms): 324 to 655 s each on 32 vCPUs (AMD EPYC, Intel Xeon).", "r²SCAN+rVV10 relaxation of a molecule in VASP, with the learned potential PET-MAD choosing the steps, 3 runs (5 to 13 atoms): 69 to 440 s each on 8 vCPUs (AMD EPYC).", "r²SCAN+rVV10 single point of a molecule in VASP, after a rough start in RPBE, 3 runs (5 to 13 atoms): 82 to 241 s each on 8 vCPUs (AMD EPYC).", "search for the step's paths with the learned potential PET-MAD and D3(BJ) (123 atoms): 5,773 s on 16 vCPUs (AMD EPYC).", "searches for saddles and their ends with a learned potential, and not DFT, 3 runs (123 atoms): 19 to 354 s each on one shared H100.", "turning groups about their bonds, with no energies: 3 s on 4 vCPUs (Intel Xeon).", "r²SCAN+rVV10 search for saddles and their ends in VASP, with the learned potential PET-MAD choosing the steps (123 atoms): 10,026 s on 32 vCPUs (AMD EPYC).", "rev-vdW-DF2 single point in VASP, after a rough start in RPBE, 5 runs (118 to 123 atoms): 274 to 1,224 s each on 16 vCPUs (AMD EPYC, Intel Xeon).", "RPBE single point in VASP, after a rough start in RPBE, 5 runs (118 to 123 atoms): 253 to 549 s each on 16 vCPUs (AMD EPYC, Intel Xeon).", "HSE06-D3(BJ) single point in VASP, after a rough start in RPBE, 5 runs (118 to 123 atoms): 658 to 1,170 s each on 32 vCPUs (AMD EPYC, Intel Xeon).", "rev-vdW-DF2 single point of a molecule in VASP, after a rough start in RPBE (5 atoms): 45 s on 8 vCPUs (AMD EPYC).", "RPBE single point of a molecule in VASP, after a rough start in RPBE (5 atoms): 27 s on 8 vCPUs (AMD EPYC).", "HSE06-D3(BJ) single point of a molecule in VASP, after a rough start in RPBE (5 atoms): 24 s on 8 vCPUs (AMD EPYC).", "r²SCAN+rVV10 force constants by finite differences in VASP, 4 runs (118 to 123 atoms): 4,512 to 6,864 s each on 32 vCPUs (AMD EPYC, Intel Xeon).", "r²SCAN+rVV10 force constants by finite differences in VASP (5 atoms): 713 s on 8 vCPUs (AMD EPYC)."]}